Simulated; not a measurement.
{"formula": "CsIO3", "space_group": "R3m", "property": "an insulator's quasiparticle gap, as photoemission measures it", "method": {"name": "G₀W₀, starting from the crystal as relaxed in r²SCAN", "program": "dft", "settings": {"start": "r²SCAN"}, "as_run": ["G₀W₀ from r²SCAN, by the DFT code, on the structure that r²SCAN relaxed in the DFT code, with the screening's full dependence on frequency and without spin–orbit coupling or phonons."], "by_quantity": ["band gap, least direct gap: G₀W₀ from r²SCAN"], "in_general": "One step of many-body perturbation theory corrects a starting functional's band edges for screened exchange and correlation. Excitons, phonons and spin–orbit coupling, which usually lower absorption edges, are left out. Started from r²SCAN it averaged 0.1 eV above 24 simple solids' measured gaps, and started from HSE06 0.3, scattering by 0.2. From r²SCAN, shallow filled d levels left gaps too narrow, by 1.4 eV in CuCl and 0.5 in ZnO, probably partly because our basis is incomplete. The DFT code calculates the quasiparticle levels. Our own scripts extrapolate them in plane waves and k-points, interpolate the corrections onto the crystal's denser bands, and for heavy atoms may estimate spin–orbit coupling from its effect in r²SCAN."}, "notes": ["G₀W₀ from r²SCAN, by the DFT code, on the structure that r²SCAN relaxed in the DFT code, with the screening's full dependence on frequency and without spin–orbit coupling or phonons."], "values": {"band_gap_by_G₀W₀_from_r²SCAN_in_eV": 5.5, "least_direct_gap_by_G₀W₀_from_r²SCAN_in_eV": 5.5, "excess_of_the_least_direct_gap_over_the_band_gap_by_G₀W₀_from_r²SCAN_in_eV": 0}, "structure": {"cell": {"a": 6.632, "c": 8.122}, "sites": [["Cs", "3a", 0, 0, 0], ["I", "3a", 0, 0, 0.4823], ["O", "9b", 0.1399, 0.8601, 0.3787]], "relaxed_in": "r²SCAN", "starting_structure": "a calculated one from the Open Quantum Materials Database"}, "notes_on_the_results": {"notes": ["Band gap by G₀W₀: 5.50 eV, direct, at the zone-boundary point k = (0, 1, 0.5). Here k is in the reciprocal axes of the conventional cell.", "In r²SCAN, G₀W₀'s two edge states lie 3.51 eV apart. With bare exact exchange in place of r²SCAN's exchange and correlation they would lie 10.9 eV apart, so screening takes back 5.4 eV. The quasiparticles' weights Z are 0.78 at the top and 0.82 at the bottom.", "Convergence: 64 k-points, with the screening and the empty bands cut off at 100 eV, give an unconverged 5.26 eV. Extrapolating the mesh, from 32 and 64 points, changes that by 0.00 eV. Extrapolating the basis, by runs with harder PAW files and cutoffs of up to 400 eV on a coarser mesh, and by a remainder that is fitted to higher cutoffs in small cells, changes it by +0.24 eV. The numerical error is about ±0.07 eV, mostly from the basis.", "Spin–orbit coupling narrows r²SCAN's gap by 0.20 eV. Its effect varies with k, and applied point by point it would leave G₀W₀ with about 5.32 eV."], "on_the_method": {"caveats": ["The numerical error is about ±0.07 eV, mostly from the basis."], "uncertainty_of_the_calculation": {"band gap": "0.07 eV"}}}, "run_times": {"this_calculation": ["G₀W₀@r²SCAN quasiparticle energies with their ground state, 6 runs (5 atoms): from 4 s (4 k-points, 256 bands, 100 eV screening cutoff) to 39 s (4 k-points, 1,895 bands, 400 eV screening cutoff) on 4 vCPUs, summing to 1.9 min.", "r²SCAN single point with band energies, 2 runs (5 atoms, 108 k-points): 6 s (bands at 1 k-point) and 8 s (bands at 9 k-points) on 4 vCPUs.", "r²SCAN+SOC single point with band energies (5 atoms, 108 k-points, with a search for the band edges over many further k-points): 6 s on 16 vCPUs (AMD EPYC).", "Together these used 10 vCPU-minutes."]}}